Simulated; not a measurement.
{"formula": "Cs3(SeO4)F", "space_group": "I4/mcm", "property": "band gap", "method": {"name": "HSE06, without phonons or spin–orbit coupling, but for the values that name the coupling", "program": "dft"}, "values": {"band_gap_eV": 6.23, "gap_type": "direct", "valence_top_at": "Γ", "conduction_bottom_at": "Γ", "least_direct_gap_eV": 6.23, "band_gap_with_spin_orbit_eV": 6.2}, "structure": {"cell": {"a": 8.116, "c": 12.264}, "sites": [["Cs", "4a", 0, 0, 0.25], ["Cs", "8h", 0.1912, 0.6912, 0], ["Se", "4b", 0, 0.5, 0.25], ["O", "16l", 0.1169, 0.6169, 0.3285], ["F", "4c", 0, 0, 0]], "relaxed_in": "r²SCAN", "starting_structure": "a guess, made by putting other elements into another crystal's structure, and relaxing or resizing it with learned potentials"}, "ground_state": {"method": "r²SCAN", "program": "dft", "energy_above_hull_meV_per_atom": 0, "band_gap_eV": 5.06, "magnetic_order": "none"}, "notes_on_the_results": {"notes": ["The gap with spin–orbit coupling is HSE06's, less the 0.03 eV that the coupling takes from the gap in r²SCAN on this structure."], "on_the_method": {"known_error": "In our tests on 19 crystals other than halides to which it gave over 6 eV, HSE06 missed the measured gap, mostly an edge of absorption, by 0.65 eV on average, and was usually too narrow."}}, "run_times": {"this_property": ["HSE06 single point with band energies (18 atoms, 16 k-points, bands at 3 k-points): 18 s on 16 vCPUs (AMD EPYC).", "r²SCAN+SOC single point with band energies (18 atoms, 3×3×3 k-mesh, with a search for the band edges over many further k-points): 12 s on 16 vCPUs (AMD EPYC).", "Together these used 8.0 vCPU-minutes.", "Of these, the runs added for a study of the band edges with spin–orbit coupling (methods run: r²SCAN+SOC) used 3.2 vCPU-minutes.", "A calculation may also rest on runs that weren't added for it."]}}